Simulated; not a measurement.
{"formula": "CaAu2O4", "space_group": "I4_1/a", "property": "point defect", "of": {"defect": "Co on Ca's site"}, "method": {"name": "HSE06 supercell at one k-point, with the atoms held where r²SCAN left them after a search in PBEsol, and corrected for its size", "program": "VASP 6.6.1, with our DFT code for the band gap and the permittivities, and pydefect 0.10.1 for the correction", "known_error": "Twelve levels of V to Ni in five semiconductors, none an oxide or halide, lay 0.2 eV too near the valence band on average and up to 0.75."}, "notes": ["Charges from +3 to −1 were calculated, in a supercell of 70 atoms whose images lie 10.1 Å apart. There, at one mean-value k-point, away from Γ, VASP relaxed 25 defect structures with PBEsol, and then, with r²SCAN, the best at each charge that the defect held. A relaxation stops, often at its first step in the second functional, once it is predicted to gain under 4 meV more in the first or 8 meV in the second, and that gain is counted. One that runs out of steps may have up to 50 meV left. The size correction (after Kumagai and Oba) uses a static permittivity of 9.5 to 11.8 by axis.", "Where Co has a partly filled d or f shell, its levels are less sure, since its structures and spins are r²SCAN's, and a hybrid too can misplace such a shell.", "The remaining notes are on the crystal's structure and ground state.", "The measured crystal that matches it was made under high pressure, and may be only metastable at normal pressure.", "In our tests on compounds of Rh, Ir, Pd, Pt or Au with oxygen or a halogen, the gap in r²SCAN was typically 30 to 50% narrower than HSE06's, which may itself be too wide.", "With spin–orbit coupling a gap in r²SCAN is usually too narrow, so it needn't be nearer the real one than the gap without."], "caution": "Some of these results are doubtful; see the notes after them.", "values": {"host_band_gap_eV": 3.35, "stable_charges": [1, 0], "transition_levels": [{"charges": "+1/0", "above_valence_band_eV": 0.46, "below_conduction_band_eV": 2.89}]}, "structure": {"origin_choice": 2, "cell": {"a": 6.012, "c": 10.07}, "sites": [["Ca", "4a", 0, 0.25, 0.125], ["Au", "8d", 0, 0, 0.5], ["O", "16f", 0.1564, 0.0445, 0.3256]], "relaxed_in": "r²SCAN", "starting_structure": "a measured one from the Crystallography Open Database"}, "ground_state": {"method": "r²SCAN", "program": "our DFT code", "energy_above_hull_meV_per_atom": 0, "magnetic_order": "none"}, "notes_on_the_results": {"notes": ["VASP then ran HSE06 on two of the defect's structures and on the perfect cell, with the atoms held. Those are the states that were stable in r²SCAN or might become so, and the hybrid hasn't tested any other charge. The valence-band top is the perfect cell's highest level, moved by r²SCAN's step from its k-point to the true top, and the gap of 3.4 eV is HSE06's by our DFT code. These values leave out spin–orbit coupling, which narrows the ground state's gap by 0.15 eV.", "As the Fermi level rises through the gap, the defect's charge goes from +1 to 0. (+1/0) lies 0.46 eV above the valence-band top and 2.89 eV below the conduction-band bottom. No negative state was found to be stable in the gap.", "Counting from the valence-band top, the study from r²SCAN's energies, in the same gap, has (+1/0) at 1.07 eV.", "At a charge of +1, with four unpaired electrons and 80% of the atoms' spin on one Co, it has 6 O at 2.09 to 2.26 Å, where Ca had 8 O at 2.46 to 2.55 Å (of which 2 O are now 2.90 Å away), and lies 0.4 Å off the site. At a charge of 0, with three unpaired electrons and 94% of the atoms' spin on one Co, it has 6 O at 2.12 to 2.48 Å, where Ca had 8 O at 2.46 to 2.55 Å (of which 2 O are now 2.93 to 2.97 Å away), and lies 0.4 Å off the site.", "Places off the site weren't searched at a charge of +1, and so small an ion may lie lower at one. Only the nearest neighbours are listed, so longer bonds may be left out.", "HSE06 often makes so wide a gap too narrow, by a few tenths of an eV or, in the widest, by over 2 eV, so levels may lie further from one edge or both than is given, and one just inside the true gap may be missed."]}, "run_times": {"this_property": ["Our DFT code, r²SCAN single point (14 atoms, 4×4×4 k-mesh): 8 s on 4 vCPUs (AMD EPYC).", "Our DFT code, HSE06 single point with band energies (14 atoms, 4×4×4 k-mesh, bands at 1 k-point): 33 s on 16 vCPUs (AMD EPYC).", "Our DFT code, r²SCAN single point with band energies (14 atoms, 5×5×5 k-mesh, bands at 4 k-points): 9 s on 4 vCPUs (AMD EPYC).", "Our DFT code, r²SCAN DFPT Γ-point phonons, permittivity and Born charges with their ground state (14 atoms, 75 k-points, further k-points of its own for the field's response): 26 s on 16 vCPUs (AMD EPYC).", "pydefect, finite-size charge corrections, 25 runs: 2 to 3 s each on 4 vCPUs, summing to 54 s.", "Its runs, timed or not, include those on the perfect crystal, and the semilocal search for the defect's structures."]}}